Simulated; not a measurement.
{"formula": "KNaOsF6", "space_group": "P312", "property": "magnetic ordering temperature, exchange couplings and magnons", "method": {"name": "r²SCAN fit to collinear orders' energies, with a classical Monte Carlo", "program": "The DFT code and UppASD 6.0.2", "known_error": "On insulators in our tests, it came within a quarter of the measured ordering temperature for 8 of 17, and was mostly too high."}, "notes": ["These values belong to the calculated collinear order, which may well not be the real one, and another order would have others.", "The couplings are from the energies of collinear orders, with the relaxed crystal held. 14 runs were made, in cells of up to 36 atoms. The k-meshes have 32 to 75 points. The order's distortion, which is averaged out of the structure, is left out of these runs too. It lowers the calculated order, so the model can understate that order's stability and its ordering temperature.", "The Curie–Weiss temperature is much rougher than an ordering temperature, and can have the wrong sign where couplings compete.", "With the same couplings, quantum spins S would have mean-field and Curie–Weiss temperatures (S + 1)/S times as large as these classical ones.", "The values leave out spin–orbit coupling.", "The remaining notes are on the crystal's structure and ground state.", "The magnetic orders were compared without spin–orbit coupling, which is strong on Os, and can change which is lowest.", "r²SCAN can choose the wrong magnetic order, or give one to a crystal that really has none."], "caution": "Some of these results are doubtful; see the notes after them.", "values": {"curie_temperature_K": null}, "structure": {"cell": {"a": 5.726, "c": 5.4}, "sites": [["K", "1a", 0, 0, 0], ["Na", "1d", "1/3", "2/3", 0.5], ["Os", "1f", "2/3", "1/3", 0.5], ["F", "6l", 0.3859, 0.0435, 0.6983]], "relaxed_in": "r²SCAN", "starting_structure": "a calculated one from the Alexandria database"}, "ground_state": {"method": "r²SCAN", "program": "dft", "energy_above_hull_meV_per_atom": 41, "magnetic_order": "ferromagnetic", "kind_of_order_is_decided_in_this_method": false}, "notes_on_the_results": {"notes": ["Those differ slightly, which adds to the error of any difference between the runs, and can by itself fail a check.", "The fit is too poor for any of the figures below to be given as a value. Such a misfit comes from couplings of more than two spins, from orbitals that are filled differently in different orders, or from longer couplings than could be fitted.", "They are fitted to E = −Σ J e·e over pairs of unit vectors, so a positive J favours parallel spins. There are 4 couplings, out to 7.9 Å, which take in those of longer bonds. Of the couplings, 3 are too small to tell from none, and taken as none. The fit misses the energies by 8.3 meV per spin, where those energies span 27 meV per spin. The spins are Os 2.0 μB, by the orders' net moments.", "The chief couplings in meV, each with the first atom's number of such neighbours: Os–Os +3.86 (6 at 5.73 Å).", "All of one atom's couplings add up to: Os +23.2 meV.", "In the model this order is stable against every small turn, so no spiral, canting or other order lies lower.", "In a classical Monte Carlo (UppASD) it orders at 43 K, against 90 K in mean field. In one direction its order has next to no stiffness, since its layers or chains are hardly coupled or since couplings cancel, and a lone layer or chain of such spins never quite orders. So the Monte Carlo's figure is only an estimate: the temperature at which the order spreads across the finite sample that was simulated, or across one of its layers. Whether and where the real crystal orders would depend on its anisotropy and on quantum fluctuations, which are left out. The Curie–Weiss temperature is +90 K for these classical spins.", "Magnons, by UppASD's linear spin-wave theory without anisotropy: their band is 35 meV wide, and some spins twist almost freely, at least in one direction, so no stiffness is given for the long waves.", "The remaining notes are on the crystal's structure and ground state.", "The magnetic order is undecided, since the lowest states are too close to rank with confidence.", "A distortion to a lower symmetry strains the crystal by up to 1.3% and shifts atoms by up to 0.05 Å, which is averaged out in the structure that is given.", "Without a U, the gap in r²SCAN of a compound with moments on an open d shell can be several times too narrow.", "By the formula's charges, its Os has four 5d electrons, and in an octahedron spin–orbit coupling usually leaves such an ion with no moment (J = 0). So the real crystal may well have no moments on Os, and no order of them. In our tests K₂OsBr₆ and Ba₂YIrO₆ kept their moments even with the coupling, though both are really non-magnetic (Warzanowski et al., doi:10.1103/PhysRevB.108.125120, 2023; and Hammerath et al., arXiv:1707.06027, 2017)."]}, "run_times": {"this_property": ["r²SCAN single point, 2 runs (18 atoms, 75 k-points, spin-polarised): 46 to 61 s each on 4 vCPUs (Intel Xeon).", "r²SCAN single point, 12 runs (spin-polarised): from 7 s (18 atoms, 75 k-points) to 2.9 min (36 atoms, 36 k-points) on 16 vCPUs, summing to 12 min.", "UppASD, classical Heisenberg Monte Carlo temperature scan with the model's ground state and spin waves (1 spin and 3 couplings per cell, supercells of some thousands of spins): 21 s on 16 vCPUs (AMD EPYC).", "Together these used 3.3 vCPU-hours."]}}